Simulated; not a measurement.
{"formula": "Rb2CdP2O7", "space_group": "P2_1/c", "property": "lattice thermal conductivity", "of": {"temperature_K": 300}, "method": {"name": "the phonons' Boltzmann equation with three-phonon, four-phonon and isotope scattering, and wave-like tunnelling between branches, on forces from r²SCAN", "program": "The DFT code, phono3py 4.13 and FourPhonon 1.3, with our own scripts for the force constants", "known_error": "In our tests near 300 K, some in PBEsol, crystals that were too anharmonic for this method or had imaginary modes came out at 0.3 to 4 times the measured value."}, "notes": ["The crystal is taken as perfectly ordered, and any mixing of its elements on one kind of site, as in a solid solution, would usually lower the conductivity, and greatly if their masses differ widely.", "An element's sites are numbered in the order in which the structure lists them.", "Wavevectors q are in the reciprocal axes of the conventional cell.", "The remaining notes are on the crystal's structure and ground state.", "The gap in r²SCAN is typically 20 to 30% too narrow, by our tests."], "caution": "Some of these results are doubtful; see the notes after them.", "values": {"conductivity_W_per_m_K": null}, "structure": {"cell": {"a": 5.391, "b": 9.946, "c": 15.614, "beta": 92.59}, "sites": [["Rb", "4e", 0.2152, 0.1553, 0.0749], ["Rb", "4e", 0.2373, 0.0204, 0.389], ["Cd", "4e", 0.2397, 0.1142, 0.8126], ["P", "4e", 0.2607, 0.7249, 0.2733], ["P", "4e", 0.2549, 0.7451, 0.5873], ["O", "4e", 0.016, 0.7037, 0.7876], ["O", "4e", 0.0893, 0.6232, 0.6001], ["O", "4e", 0.162, 0.659, 0.0189], ["O", "4e", 0.2439, 0.6646, 0.1764], ["O", "4e", 0.294, 0.6017, 0.3303], ["O", "4e", 0.4798, 0.6795, 0.782], ["O", "4e", 0.4712, 0.2082, 0.9188]], "relaxed_in": "r²SCAN", "starting_structure": "a calculated one from the Materials Project"}, "ground_state": {"method": "r²SCAN", "program": "dft", "energy_above_hull_meV_per_atom": 0, "magnetic_order": "none"}, "notes_on_the_results": {"notes": ["The conductivity isn't settled, since the calculation gives its phonons a mean width of 9.8% of their frequencies, which is too wide for the method, whose limit is 8%. That width may be the method's error, since the crystal has stiff bonds, with phonons up to 1210 cm⁻¹, and where such bonds swing, as in a molecular ion, this method can overstate four-phonon scattering. Without four-phonon scattering, whose calculated rates are unsure once they are so high, the mean width would be 4.8%. The fitted force constants give no imaginary phonon.", "The solution itself came to 0.57 W/(m K), as a mean over directions. That and the figures below may be far off, and count as no values. In our tests, crystals that were too anharmonic mostly came out at 0.4 to 0.9 times their measured conductivities, but CuI at 4 times. The force constants were fitted to the forces in 70 randomly displaced supercells, with Born charges found by perturbation theory with r²SCAN.", "By direction, the solution came to 0.64 W/(m K) along a, 0.58 along b and 0.51 along c, and its principal values are 0.48, 0.58 and 0.66. The lowest lies 19° from the normal to a and b.", "The heat capacity is 1.69 MJ/(m³ K). In displacements as large as classical thermal motion's, the cubic forces are 14% of the harmonic ones. The strongest bonds set that figure, which says little of a loosely held atom. Over all the modes, most of which carry little heat, the phonons' widths are on average 9.8% of their frequencies, and would be 4.8% without four-phonon scattering. Four-phonon collisions make 37% of the scattering of those that carry the heat.", "Half of the heat is carried by phonons below 27 cm⁻¹, and nine tenths below 476, in a spectrum that reaches 1210 and whose widest gap runs from 731 to 853. Half is carried by free paths of over 8.1 nm, in modes that hold 0.48% of the heat capacity. Half is carried by phonons that are faster than 1.7 km/s, and half by those that live longer than 4.4 ps. These medians follow whichever modes still carry the heat, so more scattering can raise them.", "By frequency, in steps of 100 cm⁻¹ from zero, the shares of the heat are 82, 6, 1, 0, 0 and 7%, with 3% above 600. By branch, counted from the lowest at each wavevector, the first 6 carry 26, 16, 13, 7, 7 and 1%, and the other 138 together 30%.", "These are the 8 modes with the largest shares of the heat on this mesh of 105 wavevectors, each with its number of equivalent wavevectors, its frequency, speed and lifetime, and their joint share: branch 3 at q = (0, 1/5, 0), ×2, 27 cm⁻¹, 3.8 km/s, 11 ps, 8.1%; branch 1 at q = (0, 0, 1/3), ×2, 10 cm⁻¹, 1.6 km/s, 32 ps, 5.1%; branch 5 at q = (0, 1/5, 1/3), ×4, 35 cm⁻¹, 3.0 km/s, 5.0 ps, 4.7%; branch 1 at q = (0, 1/5, 0), ×2, 10 cm⁻¹, 1.4 km/s, 36 ps, 4.0%; branch 1 at q = (1/7, 0, 0), ×2, 16 cm⁻¹, 1.9 km/s, 14 ps, 3.9%; branch 2 at q = (0, 1/5, 0), ×2, 13 cm⁻¹, 1.8 km/s, 16 ps, 3.0%; branch 4 at q = (0, 0, 1/3), ×2, 26 cm⁻¹, 2.5 km/s, 6.7 ps, 2.7%; branch 2 at q = (0, 0, 1/3), ×2, 16 cm⁻¹, 2.1 km/s, 7.7 ps, 2.1%. The modes nearest Γ also stand for the longer waves that the mesh misses, so their shares, and those of the lowest frequencies, depend on the mesh. The four-phonon rates are sampled at random, so the lifetime and share of a mode that is scattered mostly that way can be far off.", "It would be 41% higher without four-phonon scattering, the same with one isotope of each element, and the same by relaxation times, which treat every collision as resisting the flow. Tunnelling between modes gives 52% of it, or 0.30 W/(m K), which is left out of the shares of the heat above. Our own correction for the longest sound waves, which phono3py's mesh samples poorly, gives 9% of the conductivity. In grains of 100 nm, whose walls scatter every phonon, it is 0.54 W/(m K), or 95% as much. That includes 0.30 W/(m K) of tunnelling, which was calculated again with the walls' scattering added to the modes' widths. Of the heat in those grains, tunnelling aside, half is carried below 33 cm⁻¹ and nine tenths below 547, and the lowest three branches carry 50%. With tunnelling, the conductivity within such a grain is 0.62 W/(m K) along a, 0.53 along b and 0.47 along c. Tunnelling isn't calculated again for the mean values without four-phonon scattering and with one isotope of each element, but is held at 0.30 W/(m K).", "By the fitted force constants, the lowest optical mode at Γ is 33 cm⁻¹, moving the atoms mostly along b, with 36% of its kinetic energy on Cd, 25% on O, 25% on Rb (14% on Rb2 and 12% on Rb1) and 13% on P; and the lowest mode of the waves that double the cell, at q = (0, 0, 1/2), is 16 cm⁻¹, moving the atoms mostly along b, with 37% of its kinetic energy on Rb (19% on Rb2 and 18% on Rb1), 26% on Cd, 24% on O and 13% on P. Under 40 cm⁻¹ the fit can be off by tens of cm⁻¹, and can hide a weak instability. A mode can be low because its atoms are heavy, so these shares needn't show which atom is held most loosely.", "At 300 K its phonons are strongly damped. Heat then also shifts their frequencies, which is left out, and can change the value by a third or more. The widths and the four-phonon share may be too high, and the conductivity too low, since the crystal has stiff bonds, with phonons up to 1210 cm⁻¹, and where such bonds swing, as in a molecular ion, this method can overstate four-phonon scattering.", "A separate calculation of its harmonic spectrum, by frozen waves, found no imaginary mode at its own wavevectors."]}, "run_times": {"this_property": ["Drawing of randomly displaced supercells: 5 s on 4 vCPUs (AMD EPYC).", "r²SCAN single point, 74 runs: from 10 s (144 atoms, 2 k-points) to 2.3 min (240 atoms, 3 k-points) on 16 vCPUs, summing to 41 min.", "r²SCAN DFPT permittivity and Born charges with their ground state (48 atoms, 16 k-points, further k-points of its own for the field's response): 49 s on 16 vCPUs (AMD EPYC).", "phono3py and FourPhonon, phonon Boltzmann transport with three-phonon scattering and randomly sampled four-phonon processes, after a fit of force constants to given forces (48 atoms, 105 three-phonon q-points): 27 min on 16 vCPUs (AMD EPYC).", "Together these used 18 vCPU-hours."]}}